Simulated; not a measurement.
{"material": "amorphous Si₂₈Sr₂₆Al₂₃Zr₂₃ oxide", "nominal_atomic_percent": {"Al": 8.76, "O": 61.9, "Si": 10.67, "Sr": 9.9, "Zr": 8.76}, "how_its_cells_were_made": "The learned potential PET-MAD-S 1.6 cooled 6 melts of about 100 atoms (starting temperature 3800 to 4400 K) at 84 to 97 K/ps, with its pressure corrected to DFT's, to 45% of their starting temperature, and then to 300 K in a few ps. VASP, in r²SCAN+rVV10 without spin, then relaxed each glass's atoms and volume at 0 K. Springs kept the hot anions from pairing. So fast a quench leaves more disorder than a real glass has, and the composition may really crystallise or unmix.", "cell": "Number 1 of 6. One cell's values scatter about the glass's.", "atoms_in_the_cell": {"Al": 8, "O": 62, "Si": 11, "Sr": 10, "Zr": 9}, "structure": {"method": "A learned potential's quench, last relaxed in r²SCAN+rVV10 by our DFT code.", "cubic_cell_side_angstrom": 11.223, "positions_angstrom": {"Al": [[3.49, 9.31, 5.92], [0.81, 0.77, 2.9], [1.99, 6.41, 5.28], [1.18, 9.76, 7.75], [6.11, 10.61, 5.32], [8.78, 0.4, 10.61], [8.26, 8.64, 4.07], [1.02, 4.92, 9.69]], "O": [[6.11, 6.41, 9.74], [9.71, 10.23, 11.14], [7.28, 8.59, 0.44], [4.74, 0.44, 4.78], [1.06, 10.94, 1.55], [5.34, 5.23, 2.85], [8.03, 7.22, 5.21], [2.77, 7.75, 6.05], [8.26, 3.3, 0.96], [5.08, 7.48, 0.93], [3.57, 3.03, 10.33], [6.82, 8.03, 2.98], [10.46, 2.43, 6.83], [8.15, 6.09, 7.6], [7.12, 11.17, 6.69], [5.22, 9.24, 5.87], [0.16, 10.6, 8.87], [3.24, 5.72, 4.3], [0.52, 8.96, 3.97], [1.05, 3.61, 4.99], [10.02, 7.88, 9.32], [5.39, 2.46, 6.76], [9.59, 7.83, 3.04], [4.95, 6.86, 7.21], [10.28, 4.48, 2.52], [1.36, 3.45, 8.72], [7.47, 6.1, 1.21], [4.12, 10.95, 2.21], [2.19, 10.18, 10.45], [0.35, 10.19, 6.3], [9.4, 9.6, 5.16], [4.45, 3.36, 4.52], [7.26, 10.26, 4.06], [2.88, 4.05, 2.41], [4.61, 4.46, 8.36], [10.25, 7.37, 6.76], [2.4, 1.02, 3.71], [3.97, 8.4, 9.11], [7.12, 2.67, 4.62], [10.87, 0.26, 4.1], [6.84, 9.42, 8.69], [10.1, 1.53, 10.92], [4.95, 10.08, 10.85], [11.07, 5.56, 8.5], [1.48, 1.65, 10.71], [2.44, 5.9, 9.75], [3.09, 1.43, 8.5], [3.05, 9.73, 4.27], [9.68, 5.06, 5.7], [6.25, 4.82, 5.85], [1.84, 5.5, 6.78], [6.54, 3.04, 10.05], [5.47, 0.48, 8.74], [0.13, 4.52, 11.12], [1.16, 7.97, 8.15], [0.5, 2.4, 2.23], [2.85, 10.18, 7.33], [7.4, 0.94, 0.3], [0.64, 7.59, 1.67], [5.61, 2.7, 1.24], [8.21, 0.36, 8.95], [0.65, 6.39, 4.05]], "Si": [[2.26, 2.38, 9.55], [6.65, 7.43, 1.48], [10.93, 7.16, 8.26], [6.85, 11.0, 8.29], [11.22, 7.67, 3.13], [10.92, 10.02, 4.86], [6.94, 2.51, 0.36], [4.03, 4.57, 3.47], [8.97, 6.42, 6.26], [5.88, 3.29, 5.43], [3.62, 11.12, 3.72]], "Sr": [[2.9, 1.99, 5.98], [8.89, 1.27, 5.41], [9.61, 7.67, 0.41], [3.3, 1.86, 1.29], [2.75, 8.98, 1.31], [6.41, 10.54, 1.76], [7.87, 4.73, 3.17], [4.93, 5.03, 0.24], [9.33, 9.62, 7.78], [5.43, 7.02, 4.82]], "Zr": [[3.73, 10.43, 9.32], [3.08, 6.72, 8.05], [0.89, 4.31, 3.2], [0.34, 11.1, 10.83], [6.21, 5.61, 7.88], [11.2, 4.12, 6.73], [5.83, 8.34, 10.14], [5.01, 2.59, 8.8], [10.31, 3.2, 0.84]]}}, "density": {"method": "The volume that VASP's r²SCAN+rVV10 gave after the learned potential's quench.", "known_error": "It was 4% from the measured density (root mean square) in 45 oxide glasses and dense films.", "g_per_cm3": 3.77}, "thermal_conductivity": {"method": "Calculated by the harmonic theory of Allen and Feldman, in r²SCAN+rVV10 without spin, by our plane-wave PAW DFT code. That relaxed the cell's atoms again at its volume, to 0.003 eV/Å, and found its force constants by perturbation theory, at 500 eV and Γ. They were interpolated to 4×4×4 wavevectors, with the long-ranged forces of the Born charges. A mode's diffusivity sums its couplings to the others by the heat flux, and we gave that sum's delta function a Gaussian's standard deviation of 1.2 meV, which is four spacings of the lower half of the modes. The modes have Bose–Einstein statistics, and the structure is frozen at every temperature. Anharmonicity, the long free paths of sound waves, any electrons' heat and a film's interfaces are left out.", "known_error": "It usually reads low, and it failed its check on films. For about 55 bulk oxide glasses at room temperature, it gave a median 0.8 of the measured value, and 0.65 to 1.1 for eight in ten. About a quarter of those were measured as diffusivities, which we multiplied by our own heat capacities. For 19 oxide and nitride films the median was 0.8 too, but that range was 0.5 to 1.6, and it predicted the changes between one laboratory's films no better than assuming none. In–Zn and In–Ga–Zn oxides read 0.45 to 0.75, and no oxide of Hf or Zr could be checked. Other temperatures are nearly unchecked, and the cold values can be much lower still, as Si₃N₄'s was at 100 K.", "at_300_k_w_per_m_k": 0.674, "along_x_y_and_z_at_300_k_w_per_m_k": [0.747, 0.606, 0.67], "by_temperature_w_per_m_k": {"100 K": 0.365, "150 K": 0.486, "200 K": 0.57, "250 K": 0.63, "300 K": 0.674, "400 K": 0.731, "500 K": 0.765, "600 K": 0.786}}, "dielectric_response": {"method": "Perturbation theory in r²SCAN+rVV10 by our DFT code, on a shifted 2×2×2 mesh, with the ions' part from the harmonic modes at Γ. One soft mode can dominate that part in a cell.", "known_error": "These weren't themselves checked against measurements. In 356 oxide cells both constants were a median 2% above those of a method in VASP, whose static constant erred by about 25% against measured oxides. That one was 1.6 to 1.8 times too high for five of nine films with much La or Zr, and only 0.4 to 0.6 of the four highest measured constants, those of Nb₂O₅, SrTa₂O₆, LaLuO₃ and a bismuth borate.", "electronic_dielectric_constant": 3.01, "static_dielectric_constant": 10.6, "mean_born_charges_e": {"Al": 2.73, "O": -1.96, "Si": 3.13, "Sr": 2.51, "Zr": 4.49}}, "run_times": ["r²SCAN+rVV10 relaxation, perturbation theory with a field and Allen–Feldman sums in our DFT code (100 atoms): 513 s on 16 vCPUs (AMD EPYC)."]}